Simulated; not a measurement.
{"formula": "Ba2P2TeO9", "space_group": "P-1", "property": "point defect", "of": {"defect": "Fe on Te's site"}, "method": {"name": "r²SCAN supercell at one k-point, searched from several starting structures in PBEsol, corrected for its size, and set against HSE06's band edges", "program": "VASP 6.6.1, with our DFT code for the band edges and the permittivity, and pydefect 0.10.1 for the correction", "known_error": "Twenty-nine levels of Ti to Cu, nearly all in tetrahedral semiconductors, were 0.2 eV from measured ones on average, but both in gaps of over 3.5 eV were 0.8 too high; formation energies were 0.5 eV off for Schottky and Frenkel pairs, nearly all in halides, and a like calculation of neutral oxygen vacancies was 0.8 eV off."}, "notes": ["Charges from +2 to −4 were calculated, in a supercell of 84 atoms whose images lie 10.3 Å apart. There, at one mean-value k-point, away from Γ, VASP relaxed 39 defect structures with PBEsol, and then, with r²SCAN, the best at each charge that the defect held. A relaxation stops, often at its first step in the second functional, once it is predicted to gain under 4 meV more in the first or 8 meV in the second, and that gain is counted. One that runs out of steps may have up to 50 meV left. The size correction (after Kumagai and Oba) uses a static permittivity of 8.0 to 15.3 by axis.", "The band edges are HSE06's, by our DFT code, 5.2 eV apart. Aligned by the mean electrostatic potential, HSE06's valence-band top lies 0.75 eV below r²SCAN's, and its conduction-band bottom 0.31 eV above r²SCAN's, whose gap is 4.10 eV with the supercell's settings. These values leave out spin–orbit coupling, which narrows the ground state's gap by 0.03 eV. Unless it is said below, a deep level stays put while those edges move, so its depth changes by that edge's shift.", "Only the nearest neighbours are listed, so longer bonds may be left out.", "The remaining notes are on the crystal's structure and ground state.", "The gap in r²SCAN is typically 20 to 30% too narrow, by our tests."], "caution": "Some of these results are doubtful; see the notes after them.", "structure": {"cell": {"a": 6.955, "b": 7.407, "c": 8.934, "alpha": 76.84, "beta": 80.1, "gamma": 75.66}, "sites": [["Ba", "2i", 0.1027, 0.3834, 0.2434], ["Ba", "2i", 0.3673, 0.8052, 0.4173], ["P", "2i", 0.1381, 0.1213, 0.6463], ["P", "2i", 0.3775, 0.5193, 0.8172], ["Te", "2i", 0.3525, 0.8883, 0.9555], ["O", "2i", 0.0366, 0.7083, 0.3494], ["O", "2i", 0.0687, 0.9352, 0.6745], ["O", "2i", 0.199, 0.5261, 0.94], ["O", "2i", 0.2767, 0.1104, 0.7763], ["O", "2i", 0.2799, 0.149, 0.4942], ["O", "2i", 0.3302, 0.5211, 0.6568], ["O", "2i", 0.3792, 0.0726, 0.0998], ["O", "2i", 0.4476, 0.6544, 0.1439], ["O", "2i", 0.4688, 0.6999, 0.8051]], "relaxed_in": "r²SCAN", "starting_structure": "a calculated one from the Materials Project"}, "values": {"stable_charges": null, "transition_levels": null, "formation_energy_with_fermi_level_at_valence_band_top_eV": null, "formation_energy_with_fermi_level_in_mid_gap_eV": null}, "ground_state": {"method": "r²SCAN", "program": "our DFT code", "energy_above_hull_meV_per_atom": 0, "magnetic_order": "none"}, "notes_on_the_results": {"notes": ["The defect's levels aren't settled, since at a charge of −3 a run didn't finish or didn't settle, and at a charge of −4 the whole cell rearranged. Started from the same rearrangement, the perfect supercell gains nothing that matters in PBEsol, so the rearrangement is the defect's own, and reaches too far for this cell.", "The study goes on without counting those runs of the defect, so none of the numbers below is settled. That leaves no calculated state at a charge of −4, though one there may be stable. It may lie far lower, so any formation energy below may be far too high, and any charge beyond those that were calculated is a guess. As the Fermi level rises through the gap, the defect's charge goes from +1 to 0, then −1, then −2, then −3. (+1/0) lies 0.74 eV above the valence-band top and 4.42 eV below the conduction-band bottom. (0/−1) lies 1.37 eV above the valence-band top and 3.80 eV below the conduction-band bottom. (−1/−2) lies 3.62 eV above the valence-band top and 1.54 eV below the conduction-band bottom. (−2/−3) lies 4.51 eV above the valence-band top and 0.66 eV below the conduction-band bottom.", "At a charge of −2, with four unpaired electrons and 94% of the atoms' spin on one Fe, it has 5 O at 1.96 to 2.20 Å, where Te had 5 O at 1.92 to 2.18 Å, and lies 0.3 Å off the site. At a charge of −3, with three unpaired electrons and 79% of the atoms' spin on one Fe, it has 5 O at 1.96 to 2.21 Å, where Te had 5 O at 1.92 to 2.18 Å, and lies 0.3 Å off the site. At a charge of −1, with five unpaired electrons and 85% of the atoms' spin on one Fe, it has 5 O at 1.92 to 2.07 Å, where Te had 5 O at 1.92 to 2.18 Å, and lies 0.4 Å off the site. At a charge of 0, with four unpaired electrons and 86% of the atoms' spin on one Fe, it has 5 O at 1.85 to 1.98 Å, where Te had 5 O at 1.92 to 2.18 Å, and lies 0.5 Å off the site. At a charge of +1, with three unpaired electrons and 86% of the atoms' spin on one Fe, it has 5 O at 1.73 to 1.90 Å, where Te had 5 O at 1.92 to 2.18 Å, and lies 0.5 Å off the site.", "Formation energy, not settled: 0.33 eV with the Fermi level in mid-gap (0.81 eV at the valence-band top and −4.44 eV at the conduction-band bottom), under the conditions of growth that favour the defect most, with chemical potentials, counted from the elements at 0 K, of −2.57 eV for Fe and −1.10 eV for Te, in equilibrium with O₂ gas at 1000 K and 1 bar, solid Ba₂P₂O₇ from the Materials Project and solid Fe₂O₃ from the Materials Project. Where the energy is below zero, the defect would form until it had moved the Fermi level.", "At a charge of −2 the defect can capture a hole from the valence-band top, which frees 3.62 eV. Its luminescence isn't settled, since its levels aren't, so these numbers are only for information. The atoms then move, by 3.3 amu^½ Å in mass-weighted distance, and give 1.10 eV to phonons, so the emission peaks at 2.52 eV. Of that relaxation, 0.41 eV is the correction for the cell's size, mostly for the ions' polarisation beyond it. The motion and its forces are only those within the cell. By the forces that set off that motion, the phonons' mean energy is 69 meV, and so the Huang–Rhys factor is 16. That makes the band 0.65 eV wide at half its height in the cold, and 0.70 eV at 300 K. The two states' parabolas cross 1.5 eV up, which is the classical barrier to capture without light. Any error in HSE06's gap passes into these energies.", "At a charge of +2, −3 and −4 at least one starting structure didn't settle, or rearranged the whole cell, and is left out. Where Fe has a partly filled d or f shell, its levels are less sure, since r²SCAN misplaces such a shell. At a charge of +2 a state with two unpaired electrons lay lowest in PBEsol, but had some of its charge in a band. So the one that was kept, with no unpaired electrons, may be an excited state, and that charge more stable than it seems.", "These further numbers aren't settled. A state at a charge of −4 isn't counted, since the whole cell rearranged. If it is counted, then by r²SCAN's own states, at +2, +1, 0, −1, −2, −3 and −4, (−2/−4) lies 1.21 eV below the conduction-band bottom."]}, "run_times": {"this_property": ["Our DFT code, r²SCAN single point (28 atoms, 24 k-points): 24 s on 4 vCPUs (AMD EPYC).", "Our DFT code, HSE06 single point with band energies (28 atoms, 18 k-points, bands at 3 k-points): 4.6 min on 16 vCPUs (AMD EPYC).", "Our DFT code, r²SCAN single point with band energies (28 atoms, 48 k-points, bands at 4 k-points): 13 s on 16 vCPUs (AMD EPYC).", "Our DFT code, r²SCAN DFPT Γ-point phonons, permittivity and Born charges with their ground state (28 atoms, 24 k-points, further k-points of its own for the field's response): 83 s on 16 vCPUs (AMD EPYC).", "pydefect, finite-size charge corrections, 36 runs: 2 to 4 s each on 4 vCPUs, summing to 88 s.", "Its runs, timed or not, include those on the perfect crystal, and any on an element, but not those behind its hull of competing phases."]}}